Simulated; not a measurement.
{"formula": "C6H4F8N2P4", "space_group": "P-1", "property": "band gap", "method": {"name": "HSE06, without phonons or spin–orbit coupling, but for the values that name the coupling", "program": "dft", "known_error": "In our tests on crystals of molecules or rare-gas atoms, HSE06's gap was 2 to 4.6 eV narrower than our G₀W₀'s and 3.8 narrower than one measured band gap, though 0.3 above one edge of absorption."}, "notes": ["HSE06's band edges were sought on its k-mesh, at points where the ground state's bands lie at or near their edges, and where its own levels pointed to a narrower gap. So a place that symmetry doesn't fix is usually taken from those bands, and is only rough.", "Coordinates of k are in the reciprocal axes of the conventional cell."], "structure": {"cell": {"a": 7.28, "b": 8.64, "c": 10.063, "alpha": 83.9, "beta": 87.26, "gamma": 88.91}, "sites": [["C", "2i", 0.0126, 0.1389, 0.059], ["C", "2i", 0.1158, 0.876, 0.0366], ["C", "2i", 0.1284, 0.0137, 0.0955], ["C", "2i", 0.3325, 0.49, 0.5736], ["C", "2i", 0.4085, 0.3609, 0.5189], ["C", "2i", 0.4243, 0.6303, 0.5541], ["H", "2i", 0.0223, 0.2473, 0.1032], ["H", "2i", 0.231, 0.0219, 0.1681], ["H", "2i", 0.2034, 0.4802, 0.6312], ["H", "2i", 0.3674, 0.7319, 0.5964], ["P", "2i", 0.1569, 0.1786, 0.4196], ["P", "2i", 0.2052, 0.6223, 0.2128], ["P", "2i", 0.3336, 0.0791, 0.6648], ["P", "2i", 0.4277, 0.7109, 0.9743], ["N", "2i", 0.2425, 0.7508, 0.0751], ["N", "2i", 0.3089, 0.2168, 0.534], ["F", "2i", 0.0151, 0.551, 0.1768], ["F", "2i", 0.0346, 0.3335, 0.4156], ["F", "2i", 0.1119, 0.7383, 0.3096], ["F", "2i", 0.2771, 0.2363, 0.2873], ["F", "2i", 0.3266, 0.6681, 0.8464], ["F", "2i", 0.3142, 0.1844, 0.7848], ["F", "2i", 0.4697, 0.885, 0.9145], ["F", "2i", 0.4463, 0.9278, 0.3379]], "relaxed_in": "r²SCAN+rVV10", "starting_structure": "a measured one from the Crystallography Open Database"}, "values": {"band_gap_eV": 5.15, "gap_type": "indirect", "valence_top_at": "zone-boundary point k = (0, 0.5, 0.5)", "conduction_bottom_at": "Γ", "least_direct_gap_eV": 5.2, "least_direct_gap_at": "near k = (0.05, −0.17, 0.06)", "band_gap_with_spin_orbit_eV": 5.15}, "ground_state": {"method": "r²SCAN+rVV10", "program": "dft", "energy_above_hull_meV_per_atom": 216, "band_gap_eV": 4.32, "magnetic_order": "none"}, "notes_on_the_results": {"notes": ["Spin–orbit coupling doesn't change the gap in r²SCAN on this structure, and so is taken not to change HSE06's.", "The remaining notes are on the crystal's structure and ground state.", "Its volume ends 7% smaller than in the measured structure from which it began. The calculation leaves out thermal and zero-point expansion."]}, "run_times": {"this_property": ["HSE06 single point with band energies (48 atoms, 12 k-points, bands at 7 k-points): 26 s on 32 vCPUs (AMD EPYC).", "r²SCAN single point, 2 runs (48 atoms): 4 s (18 k-points) and 12 s (72 k-points) on 16 vCPUs (AMD EPYC).", "r²SCAN single point with band energies, 3 runs (48 atoms, 18 k-points): from 11 s (bands at 51 k-points) to 90 s (bands at 95 k-points) on 16 vCPUs, summing to 2.1 min.", "r²SCAN+SOC single point with band energies (48 atoms, 18 k-points, with a search for the band edges over many further k-points): 36 s on 16 vCPUs (Intel Xeon).", "Together these used 61 vCPU-minutes.", "Of these, the runs added for a study of the band edges with spin–orbit coupling (methods run: r²SCAN, r²SCAN+SOC) used 47 vCPU-minutes.", "A calculation may also rest on runs that weren't added for it."]}}